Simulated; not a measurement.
{"formula": "Rb3KW2S8", "space_group": "P-3m1", "property": "orbital make-up of the electronic states", "method": {"name": "r²SCAN+rVV10, with Löwdin's projections of the states", "program": "our DFT code", "known_error": "In our tests on 61 crystals, our DFT code and VASP agreed within 0.05 eV on a centre and 1 point on a share nine times in ten, but another choice of orbitals often changes a share by 10 to 60% of itself, and typically moves a centre by 0.1 eV, or by 0.3 for an early metal's d and 0.7 for a metal's p."}, "notes": ["Our DFT code projects the states on free atoms' orbitals, made orthogonal by Löwdin's method, and our own script averages over energy, so counts and shares are approximate.", "A shell's centre is the mean energy of the middle 80% of its filled states, over all its element's atoms, and its marks are the means around their 10% and 90% points. Its count includes its share of the bonds, so a formally empty shell has one too.", "Energies are from the valence-band top, and states are counted down to −17 eV. A shell may have gaps between its marks, so its centre is a mean and needn't be a level. Weight in a distant band can pull a mark far out, and the centre too.", "The shares of the highest filled and the lowest empty state are means over any states that are degenerate with them. Those within 0.3 eV can differ, since a flatter band nearby can outweigh that state.", "The rest of the states lies in shells that aren't named, such as most elements' outer s, or in no orbital, as between the atoms. Most metals' empty p shells aren't projected on, so their neighbours' counts and shares take in part of that weight.", "These states are calculated without spin–orbit coupling, which would split Rb 4p and W 5d.", "The remaining notes are on the crystal's structure and ground state.", "The gap in r²SCAN+rVV10 is typically 20 to 30% too narrow, by our tests."], "structure": {"cell": {"a": 7.316, "c": 9.564}, "sites": [["Rb", "1a", 0, 0, 0], ["Rb", "2d", "1/3", "2/3", 0.3614], ["K", "1b", 0, 0, 0.5], ["W", "2d", "1/3", "2/3", 0.7944], ["S", "2d", "1/3", "2/3", 0.0204], ["S", "6i", 0.171, 0.829, 0.7139]], "relaxed_in": "r²SCAN+rVV10", "starting_structure": "a calculated one from the Alexandria database"}, "values": {"filled_shells": {"Rb 4p": {"electrons_per_atom": 6.0, "centre_eV": -10.11, "lower_mark_eV": -10.3, "upper_mark_eV": -9.7}, "K 3p": {"electrons_per_atom": 6.0, "centre_eV": -12.81, "lower_mark_eV": -13.0, "upper_mark_eV": -11.8}, "W 5d": {"electrons_per_atom": 4.6, "centre_eV": null, "lower_mark_eV": null, "upper_mark_eV": -2.5}, "S 3p": {"electrons_per_atom": 4.7, "centre_eV": -1.71, "lower_mark_eV": -3.1, "upper_mark_eV": -0.2}}, "shares_within_0.3_eV_of_the_valence_band_top_percent": {"S 3p": 98, "the rest": 1}, "shares_within_0.3_eV_of_the_conduction_band_bottom_percent": {"W 5d": 52, "S 3p": 34, "the rest": 14}, "shares_of_the_highest_filled_state_percent": {"S 3p": 99, "the rest": 1}, "shares_of_the_lowest_empty_state_percent": {"W 5d": 53, "S 3p": 30, "the rest": 17}}, "ground_state": {"method": "r²SCAN+rVV10", "program": "our DFT code", "energy_above_hull_meV_per_atom": 66, "magnetic_order": "none"}, "notes_on_the_results": {"notes": ["Part of W 5d lies far down, among the s bands, which pull its lower mark down to −8.1 eV, and can pull its centre too, which comes out at −3.01 eV, so neither is given as a value.", "The highest energy at which Rb 4p holds most of the states is −9.70 eV, and the next band begins 5.95 eV above that. The highest energy at which K 3p holds most of the states is −12.80 eV, and the next band begins 0.50 eV above that."]}, "run_times": {"this_property": ["Our DFT code, r²SCAN+rVV10 single point with density of states (14 atoms, 48 k-points, 486-point k-mesh for the density of states): 15 s on 16 vCPUs (AMD EPYC)."]}}